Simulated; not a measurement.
{"formula": "AgSH", "space_group": "Aem2", "property": "phonon spectrum", "method": {"name": "harmonic phonons by finite displacements in r²SCAN+rVV10", "program": "The DFT code for the forces and phonopy 4.13 for the interpolation, with our own scripts for the force constants and sums", "known_error": "In our tests of r²SCAN on insulators without moments, the highest optical frequency at Γ, without any longitudinal shift, was typically 1.3% from the measured one (91 crystals) and the entropy at 298 K 1.2% (62), with nine in ten within about 6 and 4%, but one soft polar mode was 30% too low."}, "notes": ["The force constants are from frozen waves at 8 distinct wavevectors, on a superlattice that is at least 11 Å across.", "The LO–TO splitting is from Born charges and ε∞ found by perturbation theory with r²SCAN.", "The optical frequencies at Γ are without the shift of the longitudinal modes.", "The sums over the modes are given whether or not the crystal survives to each temperature, and leave out anharmonicity and thermal expansion.", "An instability between the calculated wavevectors could be missed, as could a weak one to a uniform strain.", "The Debye temperature is that of a Debye spectrum with the same mean frequency, and can lie far from the usual one, which rests on the sound waves.", "The dispersion's lines are in the reciprocal axes of the conventional cell, and run from Γ up to the wave that doubles the primitive cell. A point with * is interpolated, which is least sure for the lowest branches, and can make a real mode imaginary. At ζ = 0 the longitudinal modes have their shift for that direction.", "Wavevectors q are in the reciprocal axes of the conventional cell.", "The remaining notes are on the crystal's structure and ground state.", "r²SCAN+rVV10 puts Cu's and Ag's filled d levels too high, so such a compound's gap is typically 0.6 to 1.1 eV too narrow, and can close."], "caution": "Some of these results are doubtful; see the notes after them.", "values": {"has_imaginary_modes": false, "highest_frequency_cm-1": 2557, "optical_frequencies_at_gamma_cm-1": [59, 76, 78, 93, 124, 226, 282, 288, 322, 509, 514, 577, 652, 2536, 2542], "highest_longitudinal_frequency_at_gamma_cm-1": 2556, "frequencies_at_zone_boundary_cm-1": {"q = (0, 0, 1)": [22, 36, 45, 53, 72, 79, 99, 168, 237, 268, 289, 331, 492, 505, 507, 661, 2536, 2546], "q = (1/2, 1/2, 1/2)": [25, 25, 56, 56, 71, 71, 116, 116, 253, 253, 312, 312, 520, 520, 606, 606, 2540, 2540], "q = (1/2, 0, 0)": [26, 35, 36, 38, 63, 89, 92, 139, 217, 270, 287, 338, 523, 526, 561, 649, 2536, 2557], "q = (1/2, 0, 1)": [34, 34, 38, 59, 77, 97, 107, 145, 228, 277, 294, 328, 491, 502, 536, 628, 2536, 2544], "q = (0, 1/2, 1/2)": [42, 42, 55, 55, 72, 72, 119, 119, 246, 246, 316, 316, 525, 525, 588, 588, 2541, 2541]}, "dispersion_cm-1": {"(ζ, 0, 0)": {"ζ = 0": [0, 0, 0, 59, 76, 79, 93, 125, 226, 282, 288, 327, 509, 514, 577, 658, 2536, 2556], "ζ = 1/8*": [8, 10, 16, 60, 71, 80, 93, 128, 225, 283, 285, 329, 510, 516, 576, 657, 2536, 2557], "ζ = 1/4*": [17, 19, 28, 60, 61, 83, 93, 133, 221, 278, 285, 333, 515, 519, 571, 654, 2536, 2557], "ζ = 3/8*": [24, 26, 35, 48, 63, 88, 93, 137, 218, 273, 287, 337, 522, 522, 564, 650, 2536, 2557], "ζ = 1/2": [26, 35, 36, 38, 63, 89, 92, 139, 217, 270, 287, 338, 523, 526, 561, 649, 2536, 2557]}, "(0, ζ, 0)": {"ζ = 0": [0, 0, 0, 61, 76, 78, 93, 124, 226, 288, 288, 322, 509, 514, 577, 652, 2536, 2542], "ζ = 1/4*": [9, 17, 30, 58, 73, 76, 94, 130, 230, 269, 305, 319, 505, 516, 564, 652, 2536, 2542], "ζ = 1/2*": [20, 33, 51, 57, 60, 76, 96, 146, 241, 252, 311, 319, 502, 515, 534, 654, 2536, 2544], "ζ = 3/4*": [31, 34, 47, 51, 72, 75, 98, 162, 241, 256, 299, 328, 502, 504, 511, 659, 2536, 2546], "ζ = 1": [22, 36, 45, 53, 72, 79, 99, 168, 237, 268, 289, 331, 492, 505, 507, 661, 2536, 2546]}, "(0, 0, ζ)": {"ζ = 0": [0, 0, 0, 59, 78, 93, 103, 124, 226, 282, 289, 322, 509, 515, 577, 652, 2542, 2544], "ζ = 1/4*": [10, 16, 42, 58, 75, 87, 113, 120, 227, 284, 287, 324, 506, 537, 565, 632, 2541, 2544], "ζ = 1/2*": [17, 30, 56, 69, 69, 74, 108, 138, 229, 280, 286, 328, 501, 538, 583, 589, 2538, 2545], "ζ = 3/4*": [21, 41, 48, 54, 68, 92, 93, 160, 234, 272, 288, 330, 494, 515, 529, 640, 2536, 2546], "ζ = 1": [22, 36, 45, 53, 72, 79, 99, 168, 237, 268, 289, 331, 492, 505, 507, 661, 2536, 2546]}}, "density_of_states": {"bin_width_cm-1": 200, "percent_of_modes": [44, 22, 17, 5, 0, 0, 0, 0, 0, 0, 0, 0, 11]}, "mean_frequency_cm-1": 499, "mean_frequency_by_element_cm-1": {"Ag": 88, "H": 1183, "S": 226}, "debye_temperature_of_the_mean_frequency_K": 957, "widest_gap_cm-1": 1874, "branch_groups": [{"branches": 8, "range_cm-1": [0, 168], "kinetic_energy_percent": {"Ag": 66, "S": 32}}, {"branches": 4, "range_cm-1": [217, 338], "kinetic_energy_percent": {"S": 80, "Ag": 18}}, {"branches": 4, "range_cm-1": [489, 661], "kinetic_energy_percent": {"H": 96}}, {"branches": 2, "range_cm-1": [2535, 2557], "kinetic_energy_percent": {"H": 97}}], "zero_point_energy_meV_per_atom": 92.8, "vibrational_free_energy_meV_per_atom": {"50 K": 91, "100 K": 86, "200 K": 66, "298 K": 38, "600 K": -82, "1000 K": -294}, "vibrational_entropy_J_per_K_mol_atoms": {"50 K": 7.0, "100 K": 13.9, "200 K": 23.7, "298 K": 30.8, "600 K": 44.9, "1000 K": 56.2}, "isochoric_heat_capacity_J_per_K_mol_atoms": {"50 K": 8.1, "100 K": 11.9, "200 K": 16.5, "298 K": 18.9, "600 K": 21.4, "1000 K": 22.8}, "isochoric_specific_heat_at_298_K_J_per_g_K": 0.402, "mean_on_site_force_constant_N_per_m": {"Ag": 97, "H": 136, "S": 223}, "rms_displacement_along_one_axis_at_298_K_Å": {"Ag": 0.2, "H": 0.274, "S": 0.209}, "rms_displacement_along_one_axis_at_0_K_Å": {"Ag": 0.056, "H": 0.166, "S": 0.068}, "rms_displacement_by_axis_at_298_K_Å": {"Ag": {"a": 0.219, "b": 0.205, "c": 0.173}, "H": {"a": 0.27, "b": 0.312, "c": 0.235}, "S": {"a": 0.205, "b": 0.23, "c": 0.189}}}, "structure": {"cell": {"a": 5.887, "b": 6.213, "c": 5.946}, "sites": [["Ag", "4a", 0, 0, 0], ["H", "4c", 0.3826, 0.25, 0.1903], ["S", "4c", 0.3055, 0.25, 0.9757]], "relaxed_in": "r²SCAN+rVV10", "starting_structure": "a calculated one from the Open Quantum Materials Database"}, "ground_state": {"method": "r²SCAN+rVV10", "program": "dft", "energy_above_hull_meV_per_atom": 24, "magnetic_order": "none"}, "notes_on_the_results": {"notes": ["The zone's boundary is listed only where a wave doubles the cell. The softest mode there has 73% of its kinetic energy on Ag and 27% on S, and moves the atoms mostly along b. S moves furthest.", "The displacements are rough, since they rest on long waves that slide layers, chains or molecules past one another.", "The remaining notes are on the crystal's structure and ground state.", "The crystal's relaxation moved far from the starting structure."]}, "run_times": {"this_property": ["r²SCAN+rVV10 single point, 13 runs (6 atoms, 256 k-points): 13 to 22 s each on 4 vCPUs (Intel Xeon), summing to 4.5 min.", "r²SCAN+rVV10 single point, 56 runs: from 6 s (12 atoms, 128 k-points) to 34 s (24 atoms, 64 k-points) on 16 vCPUs, summing to 15 min.", "r²SCAN DFPT permittivity and Born charges with their ground state (6 atoms, 150 k-points, further k-points of its own for the field's response): 23 s on 16 vCPUs (Intel Xeon).", "phonopy, phonon spectrum and thermal properties from given force constants (6 atoms): 3 s on 4 vCPUs (AMD EPYC).", "phonopy, phonon density of states from given force constants (6 atoms): 3 s on 4 vCPUs (AMD EPYC).", "phonopy, phonon dispersion from given force constants (6 atoms): 2 s on 4 vCPUs (AMD EPYC).", "Together these used 4.3 vCPU-hours."]}}